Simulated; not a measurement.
{"series": "Binding of L, with a charge of −1, to give Cr(III) with 4 × L, at a net charge of −1", "what_changes": "the ligand L", "about": "These values are gathered from the members' own records, and the series may have further members that aren't given here. A pair of members is compared in the methods that have both. The methods disagree on it if two put it in opposite orders, each by more than any stated margin, and it's otherwise too close to tell if one is within that margin. Signs are counted likewise. A percentage is null where the mean size is within the margin. Agreement between methods doesn't show that they're right.", "quantities": [{"quantity": "log₁₀ K of binding, with 12 outer waters", "methods_and_checks": ["Single points in def2-TZVPD and SMD water, with any CCSD(T) in a local approximation (DLPNO) and near its basis limit, on B3LYP-D4's structures and vibrations of the lowest forms that a learned potential proposed, at 25 °C. Any CCSD(T) has ωB97M-V's outer waters. All methods share their arrangements, which scatter by about 6 kJ/mol a solute, so small differences between members may be chance. Against 553 binding constants that were measured, or follow from measured constants, ωB97M-V's values with 12 outer waters were 2.5 powers of ten off on average (50% of their mean size), with a mean error of +1.8. The other methods' average misses were: PBE0-D3(BJ) 3.3, r²SCAN-D4 2.9, CCSD(T) 2.5 (on 131). Between like-charged cases that differ only in the ion or the ligand, the 2741 changes were off by 67% of their measured mean size, and 92% of the 1754 of a power of ten or more had the right sign. Within one oxidation state, the 2708 changes were off by 67% of their measured mean size, and 92% of the 1736 of a power of ten or more had the right sign. The check of ωB97M-V, whose marks were 2 powers of ten, 50% and 85%, was missed."], "members": [{"member": "chloride, as Cl⁻", "note": "[CrCl₃(H₂O)₃] + Cl⁻ ⇌ [CrCl₄(H₂O)₂]⁻ + H₂O.", "ωB97M-V": -2.5, "PBE0-D3(BJ)": -2.8, "r²SCAN-D4": -3.6}, {"member": "fluoride, as F⁻", "note": "[CrF₃(H₂O)₃] + F⁻ ⇌ [CrF₄(H₂O)₂]⁻ + H₂O. Its record lists a doubt.", "ωB97M-V": 1.8, "PBE0-D3(BJ)": 1.3, "r²SCAN-D4": 1.3}], "agreement": {"margin": 0.5, "all methods": {"on_each_member's_sign": {"agree": 2, "disagree": 0}, "on_each_pair's_order": {"agree": 1, "disagree": 0}}, "PBE0-D3(BJ) against ωB97M-V": {"on_each_member's_sign": {"agree": 2, "disagree": 0}, "on_each_pair's_order": {"agree": 1, "disagree": 0}, "mean_difference": -0.4, "mean_absolute_difference_as_percent_of_the_mean_size": 18.6, "mean_absolute_difference_in_changes_between_members_as_percent_of_their_mean_size": 4.7}, "r²SCAN-D4 against ωB97M-V": {"on_each_member's_sign": {"agree": 2, "disagree": 0}, "on_each_pair's_order": {"agree": 1, "disagree": 0}, "mean_difference": -0.8, "mean_absolute_difference_as_percent_of_the_mean_size": 37.2, "mean_absolute_difference_in_changes_between_members_as_percent_of_their_mean_size": 14.0}}}, {"quantity": "log₁₀ K of binding, with no outer waters", "methods_and_checks": ["Single points in def2-TZVPD and SMD water, with any CCSD(T) in a local approximation (DLPNO) and near its basis limit, on B3LYP-D4's structures and vibrations of the lowest forms that a learned potential proposed, at 25 °C. Each species' form was chosen by ωB97M-V, allowing for outer waters, and so needn't be its lowest without them, or in another method. Against 553 binding constants that were measured, or follow from measured constants, ωB97M-V's values with no outer waters were 9.3 powers of ten off on average (185% of their mean size), with a mean error of +9.3. The other methods' average misses were: PBE0-D3(BJ) 10.0, r²SCAN-D4 10.1, LC-ωPBE-D3(BJ) 10.4, CCSD(T) 9.1 (on 188). Between like-charged cases that differ only in the ion or the ligand, the 2741 changes were off by 121% of their measured mean size, and 93% of the 1754 of a power of ten or more had the right sign. Within one oxidation state, the 2708 changes were off by 120% of their measured mean size, and 93% of the 1736 of a power of ten or more had the right sign. The check of ωB97M-V, whose marks were 2 powers of ten, 50% and 85%, was missed."], "members": [{"member": "chloride, as Cl⁻", "note": "[CrCl₃(H₂O)₃] + Cl⁻ ⇌ [CrCl₄(H₂O)₂]⁻ + H₂O.", "ωB97M-V": 3.3, "PBE0-D3(BJ)": 3.8, "r²SCAN-D4": 3.8, "LC-ωPBE-D3(BJ)": 3.6}, {"member": "fluoride, as F⁻", "note": "[CrF₃(H₂O)₃] + F⁻ ⇌ [CrF₄(H₂O)₂]⁻ + H₂O. Its record lists a doubt.", "ωB97M-V": 15.4, "PBE0-D3(BJ)": 15.2, "r²SCAN-D4": 16.3, "LC-ωPBE-D3(BJ)": 14.6}], "agreement": {"margin": 0.5, "all methods": {"on_each_member's_sign": {"agree": 2, "disagree": 0}, "on_each_pair's_order": {"agree": 1, "disagree": 0}}, "PBE0-D3(BJ) against ωB97M-V": {"on_each_member's_sign": {"agree": 2, "disagree": 0}, "on_each_pair's_order": {"agree": 1, "disagree": 0}, "mean_difference": 0.15, "mean_absolute_difference_as_percent_of_the_mean_size": 3.7, "mean_absolute_difference_in_changes_between_members_as_percent_of_their_mean_size": 5.8}, "r²SCAN-D4 against ωB97M-V": {"on_each_member's_sign": {"agree": 2, "disagree": 0}, "on_each_pair's_order": {"agree": 1, "disagree": 0}, "mean_difference": 0.7, "mean_absolute_difference_as_percent_of_the_mean_size": 7.5, "mean_absolute_difference_in_changes_between_members_as_percent_of_their_mean_size": 3.3}, "LC-ωPBE-D3(BJ) against ωB97M-V": {"on_each_member's_sign": {"agree": 2, "disagree": 0}, "on_each_pair's_order": {"agree": 1, "disagree": 0}, "mean_difference": -0.25, "mean_absolute_difference_as_percent_of_the_mean_size": 5.9, "mean_absolute_difference_in_changes_between_members_as_percent_of_their_mean_size": 9.1}}}, {"quantity": "the product's shortest bond from the centre to that ligand, in Å", "methods_and_checks": ["B3LYP-D4 in C-PCM water, with no outer waters. Each species' form was chosen by ωB97M-V, allowing for outer waters, and so needn't be its lowest without them, or in another method."], "members": [{"member": "chloride, as Cl⁻", "note": "In [CrCl₄(H₂O)₂]⁻.", "B3LYP-D4": 2.326}, {"member": "fluoride, as F⁻", "note": "In [CrF₄(H₂O)₂]⁻.", "B3LYP-D4": 1.878}]}]}